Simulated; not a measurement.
{"formula": "RbLaHgTe3", "space_group": "Cmcm", "property": "spin–orbit splittings at the band edges", "method": {"name": "r²SCAN with spin–orbit coupling", "program": "dft", "known_error": "In our tests on 11 semiconductors with no atom heavier than tellurium, r²SCAN's split-off energies were typically 5% under the measured ones (in Carrier and Wei, arXiv:cond-mat/0403409), while its gaps are usually too narrow, and its spin splittings have had only one test against measurement (Sakano et al., arXiv:1205.3005)."}, "notes": ["The bands, and so the gap, were made self-consistent with spin–orbit coupling, with no atom moved.", "The crystal has an inversion, which with time reversal keeps every level twofold, so no band's spins are split.", "The remaining notes are on the crystal's structure and ground state.", "The gap in r²SCAN+rVV10 is typically 20 to 30% too narrow, by our tests.", "With spin–orbit coupling a gap in r²SCAN+rVV10 is usually too narrow, so it needn't be nearer the real one than the gap without."], "caution": "Some of these results are doubtful; see the notes after them.", "values": {"r²SCAN_gap_without_the_coupling_eV": 1.39, "r²SCAN_gap_with_the_coupling_eV": 1.19, "valence_top_at": "Γ", "conduction_bottom_at": "Γ", "valence_spin_splitting_meV": 0, "valence_spin_splitting_coefficient_α_eV_Å": 0, "conduction_spin_splitting_meV": 0, "conduction_spin_splitting_coefficient_α_eV_Å": 0}, "structure": {"cell": {"a": 4.621, "b": 15.892, "c": 12.085}, "sites": [["Rb", "4c", 0, 0.2482, 0.25], ["La", "4a", 0, 0, 0], ["Hg", "4c", 0, 0.5401, 0.25], ["Te", "4c", 0, 0.9266, 0.25], ["Te", "8f", 0, 0.3636, 0.5555]], "relaxed_in": "r²SCAN+rVV10", "starting_structure": "a calculated one from the Alexandria database"}, "ground_state": {"method": "r²SCAN+rVV10", "program": "dft", "energy_above_hull_meV_per_atom": 0, "magnetic_order": "none"}, "notes_on_the_results": {"notes": ["Without the coupling, the valence edge at Γ has three levels within 188 meV. With it, the second pair of levels there lies 135 meV lower than the first, and the third 305 meV lower. The closest fit to one threefold level has a split-off energy of 200 meV. That doesn't count as a value, since without the coupling another level lies only 35 meV beyond them, and may be among those pairs.", "Without the coupling, the conduction edge isn't a threefold level that lies clear of the other bands, so it gets no split-off energy."]}, "run_times": {"this_property": ["r²SCAN single point, 2 runs (12 atoms): 15 s (24 k-points) and 27 s (96 k-points) on 4 vCPUs (Intel Xeon).", "r²SCAN single point with band energies (12 atoms, 24 k-points, bands at 49 k-points): 22 s on 16 vCPUs (Intel Xeon).", "r²SCAN single point with band energies (12 atoms, 24 k-points, bands at 4 k-points): 15 s on 4 vCPUs (Intel Xeon).", "r²SCAN+SOC single point with band energies (12 atoms, 24 k-points, with a search for the band edges over many further k-points): 33 s on 16 vCPUs (Intel Xeon).", "Together these used 18 vCPU-minutes."]}}